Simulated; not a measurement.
{"formula": "ScMg3Ag", "space_group": "Pnma", "property": "plasma frequency and Fermi velocity", "method": {"name": "r²SCAN", "program": "The DFT code and BoltzTraP2 26.3.1", "known_error": "In our tests on 28 metals, its plasma frequencies missed the measured ones by 13% in the median and were mostly too high, most of all in the magnets Fe and FeSn, at 1.7 and 2.6 times the measured."}, "notes": ["BoltzTraP2 interpolated the bands from 1540 irreducible k-points. The sums over the Fermi surface are at 300 K, without spin–orbit coupling. The plasma frequency is Drude's, unscreened. All electrons are taken to have one mean free path λ, which isn't calculated. Correlations that make electrons heavier are left out.", "These are the figures of the magnetic order that is given, and can change much with that order."], "caution": "The crystal's structure or ground state is in some doubt; see the notes after the results.", "structure": {"cell": {"a": 9.689, "b": 3.303, "c": 13.363}, "sites": [["Sc", "4c", 0.1488, 0.25, 0.0286], ["Mg", "4c", 0.0903, 0.25, 0.4292], ["Mg", "4c", 0.3684, 0.25, 0.3199], ["Mg", "4c", 0.3828, 0.25, 0.7368], ["Ag", "4c", 0.1341, 0.25, 0.6372]], "relaxed_in": "r²SCAN", "starting_structure": "a calculated one from the Alexandria database"}, "values": {"plasma_frequency_eV": 3.4, "rms_fermi_velocity_1e5_m_per_s": 3.95, "resistivity_times_mean_free_path_1e-16_ohm_m2": 18.3, "lowest_plasma_frequency_eV": 3.1, "highest_plasma_frequency_eV": 3.93, "resistivity_times_mean_free_path_along_best_axis_1e-16_ohm_m2": 14.1, "resistivity_times_mean_free_path_along_worst_axis_1e-16_ohm_m2": 22.1, "spin_polarisation_of_current_percent": -10}, "ground_state": {"method": "r²SCAN", "program": "dft", "energy_above_hull_meV_per_atom": 37, "magnetic_order": "ferromagnetic", "kind_of_order_is_decided_in_this_method": false}, "notes_on_the_results": {"notes": ["The plasma frequency is 3.93 eV along b, 3.11 along c and 3.10 along a, with a root mean square of 3.40.", "The resistivity times λ is 14.1 × 10⁻¹⁶ Ω m² along b, 21.1 along a and 22.1 along c, with a harmonic mean of 18.3.", "The mean plasma frequency is 2.28 eV for the majority spin and 2.53 eV for the minority spin, which add in squares. In these sums the two spins have 0.34 and 0.27 states per eV and atom, with root-mean-square velocities of 3.53 and 4.43 × 10⁵ m/s. With one relaxation time, the current's spin polarisation is 10%, in favour of the minority spin.", "The remaining notes are on the crystal's structure and ground state.", "The magnetic order is undecided, since the lowest states are too close to rank with confidence. DFT often gives a metal weak moments that the real one lacks, so this one's may not be real."]}, "run_times": {"this_property": ["r²SCAN single point with band energies, 13 runs (20 atoms, 270 k-points, spin-polarised): from 45 s (bands at 40 k-points) to 3.2 min (bands at 385 k-points) on 16 vCPUs, summing to 23 min.", "BoltzTraP2, band interpolation and Boltzmann transport, 5 runs (20 atoms): from 5 s (26 bands, 40 irreducible k-points) to 34 s (29 bands, 1,540 irreducible k-points) on 4 vCPUs (AMD EPYC), summing to 73 s.", "Together these used 6.3 vCPU-hours."]}}